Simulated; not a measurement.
{"material": "amorphous SiO₂/largely crystalline HfO₂ with an oxide layer of 75% Nb and 25% Zr", "family": "dipole layers between amorphous silica and largely crystalline hafnia", "design": {"dopant": "Nb", "codopant": "Zr", "share": 25}, "added_cations_1e14_per_cm2": {"Nb": 5.44, "Zr": 1.81}, "method": "Learned potentials made this structure. NEP89 quenched the two films, and PET-MAD relaxed them, and then, with every mass set to 25 u, melted the middle of the stack at 5000 K, held it at 3200 K for 4.5 ps, cooled it to 1400 K in 9 ps and then to 100 K, and relaxed it. r²SCAN at 500 eV (PAW, Γ point, dipole correction) then relaxed it for up to 12 steps, towards 0.12 eV/Å. Atoms tagged 0 stayed where the potentials put them, and those tagged 2 moved as one body. The undoped stacks' and crystalline oxides' values were calculated beforehand in the DFT code, with the same PAW files. A threshold shift is the vacuum step of a blank, which is the same stack with a layer of HfO₂, less this stack's.", "check_against_measurements": "This method missed its check: for six elements, differences between mean shifts were 0.32 V off, where 0.25 was allowed and predicting no change gives 0.44. That supports a large change's direction, and not its size. The other quantities are unchecked. No measured shift was compared for Nb. No measured shift was compared for Zr.", "limits": "There is no silicon channel, gate metal or fixed charge, and the layer was put at the interface by hand. The potentials have no explicit long-range electrostatics. PET-MAD's energies favour large dipoles more than r²SCAN's do, so it probably exaggerates differences between layers. The slab's free faces can set its gap. The melt's height is fixed by an assumed volume for each oxide, which the added thickness mostly repeats.", "note": "This is one small glass. Its step scatters from glass to glass by 0.6 to 1.2 V, depending on the layer, so only the mean of many is a prediction. A state's shares are as the DFT code divides it among the atoms, and another division would give other shares.", "zero_of_the_shifts": "The blank only adds HfO₂ to HfO₂, which should shift nothing, yet its vacuum step lies 0.26 ± 0.05 V from that of the stack with no layer, for an unknown cause. So the zero of these shifts is unsure by about that much, and those from the blank were mostly more negative than the measured ones. This layer's mean shift is negative from the blank and positive from the stack with no layer, so the calculation doesn't show which way it moves a threshold.", "threshold_shift_of_all_cells_V": {"mean": -0.156, "standard_error": 0.06, "cells": 126, "mean_from_the_stack_with_no_layer": 0.112}, "r2SCAN": {"vacuum_step_hafnia_less_silica_eV": -0.89, "slab_gap_eV": 3.476, "highest_filled_state_shares": {"Si": 0.0, "O": 0.95, "Hf": 0.04, "Nb": 0.0, "Zr": 0.0}, "lowest_empty_state_shares": {"Si": 0.01, "O": 0.34, "Hf": 0.03, "Nb": 0.61, "Zr": 0.01}, "threshold_shift_V": -0.951, "largest_force_left_eV_per_angstrom": 0.113, "dopants": {"Nb": {"effective_coordination_number": 4.92, "oxygen_bond_angstrom": 1.935, "share_of_its_oxygens_on_Si": 0.23, "share_of_its_oxygens_on_Hf": 0.62}, "Zr": {"effective_coordination_number": 5.79, "oxygen_bond_angstrom": 2.098, "share_of_its_oxygens_on_Si": 0.17, "share_of_its_oxygens_on_Hf": 0.5}}, "Si_O_Si_bridges": 43, "oxygens_on_one_Si": 10, "O_O_bonds": 0}, "structure_from_the_learned_potentials": {"cell_angstrom": [10.5, 10.5, 30.0], "elements": "Si O O O O Si Si O O O Si O Si O O Si Si O Si Si O O O O O O O Si O O Si O O O O O O O Si O Si Si O O Si O Si O O O O Si O O O O Si O O O Si O O Si O O Si O O Si Si Si O O O O Hf O O Hf Hf O O O O O Hf O O O O O Hf O O O Hf O O O O O O Hf O O Hf Hf Hf O O O O O Hf O O Hf Hf Hf O O Hf O O Hf O O O O Hf Hf O O Hf O Hf O Hf Hf O Hf Hf O O O O O O Nb Nb Zr O O O O Nb Nb O O Nb O O O O Nb Zr O O O O", "tags": "111110100100100011010101010011010011110010011010100100100001111001011011112111211211121112121122212211112122121221111112222221212122112222122222111111111111111111111111111", "positions_angstrom": [[8.767, 3.74, 12.376], [4.867, 8.071, 15.157], [2.216, 8.535, 11.649], [7.363, 9.45, 12.358], [5.024, 5.655, 15.516], [1.683, 9.349, 6.11], [9.178, 6.834, 9.773], [3.358, 4.165, 8.706], [4.925, 0.256, 5.867], [8.396, 7.984, 10.562], [9.61, 0.079, 6.294], [5.833, 0.377, 8.334], [4.709, 2.038, 11.144], [0.012, 7.313, 8.986], [5.95, 8.423, 5.538], [5.747, 9.278, 8.604], [7.515, 2.242, 10.063], [1.402, 4.781, 10.084], [7.364, 8.308, 6.382], [3.789, 2.971, 14.004], [2.105, 6.207, 7.953], [9.675, 5.852, 10.934], [8.967, 1.576, 6.116], [3.13, 1.657, 14.772], [4.511, 8.769, 7.659], [5.783, 9.137, 10.204], [7.072, 8.589, 7.965], [4.584, 9.181, 6.065], [7.586, 0.706, 10.571], [1.542, 0.41, 12.611], [1.116, 0.447, 8.415], [4.114, 2.848, 12.423], [8.209, 4.13, 6.806], [3.106, 8.949, 5.387], [2.545, 6.493, 15.489], [8.195, 1.346, 16.442], [5.956, 2.713, 10.313], [5.246, 0.625, 11.764], [8.014, 2.541, 7.038], [8.266, 6.064, 8.707], [4.013, 6.734, 14.776], [0.682, 6.831, 7.582], [0.907, 7.991, 6.503], [10.139, 9.385, 11.834], [6.483, 10.214, 11.237], [1.533, 2.036, 8.4], [8.727, 8.624, 12.025], [8.243, 2.182, 8.61], [3.339, 6.45, 10.433], [2.145, 10.183, 7.422], [6.48, 2.259, 6.63], [1.171, 9.794, 11.468], [10.131, 0.107, 7.852], [10.202, 5.732, 6.926], [2.718, 4.169, 14.295], [7.892, 6.78, 6.213], [8.597, 5.654, 7.157], [3.987, 2.076, 7.44], [8.492, 9.428, 5.975], [6.672, 4.028, 16.93], [0.539, 5.135, 11.389], [0.106, 6.49, 15.2], [8.362, 3.352, 10.872], [5.31, 1.259, 7.071], [0.48, 10.253, 5.416], [3.519, 1.905, 10.058], [3.064, 2.584, 8.638], [1.232, 10.371, 9.946], [3.792, 6.812, 13.133], [2.675, 5.5, 9.273], [2.75, 7.015, 11.895], [5.285, 4.147, 16.142], [5.402, 5.295, 18.969], [7.297, 2.612, 20.631], [1.98, 9.246, 22.799], [0.97, 4.24, 16.956], [6.336, 7.965, 16.45], [1.22, 7.559, 18.548], [8.978, 9.246, 22.798], [1.585, 7.983, 16.554], [1.896, 6.664, 20.4], [3.73, 8.92, 24.612], [3.628, 7.828, 20.21], [1.931, 10.241, 19.119], [5.454, 2.767, 18.997], [1.975, 1.273, 22.598], [0.153, 4.127, 19.094], [0.156, 5.332, 20.87], [3.768, 5.397, 20.962], [5.479, 3.994, 22.798], [10.346, 9.169, 17.042], [8.98, 3.998, 22.801], [5.427, 6.685, 20.392], [3.94, 3.695, 17.024], [3.728, 1.227, 24.552], [0.228, 6.479, 24.563], [3.73, 10.358, 23.082], [3.724, 0.113, 20.919], [7.229, 6.478, 24.558], [1.98, 3.997, 22.796], [0.223, 7.873, 20.812], [7.367, 0.109, 20.964], [2.301, 2.49, 18.696], [3.828, 9.423, 18.933], [0.232, 3.668, 24.611], [9.005, 5.333, 18.909], [5.479, 7.773, 24.188], [0.228, 10.36, 23.082], [5.482, 1.494, 20.536], [7.228, 3.668, 24.613], [0.351, 2.641, 20.485], [0.228, 8.921, 24.611], [8.977, 1.274, 22.601], [9.917, 0.392, 14.786], [3.804, 4.024, 19.323], [2.028, 5.084, 19.133], [5.613, 10.375, 19.298], [9.041, 1.545, 20.409], [8.94, 6.634, 20.492], [8.978, 7.774, 24.189], [8.98, 6.525, 22.604], [3.73, 6.477, 24.56], [5.478, 2.522, 24.187], [5.476, 1.273, 22.602], [0.228, 1.227, 24.554], [2.02, 1.323, 20.493], [7.227, 8.919, 24.612], [7.612, 6.538, 15.848], [5.477, 6.521, 22.604], [8.82, 8.075, 19.072], [8.979, 2.522, 24.187], [1.978, 7.775, 24.192], [9.018, 2.845, 18.757], [7.213, 5.377, 20.834], [0.229, 5.112, 23.089], [5.48, 9.244, 22.796], [3.73, 5.111, 23.087], [7.23, 1.226, 24.559], [0.115, 9.21, 19.285], [7.23, 5.11, 23.086], [1.978, 6.525, 22.607], [1.979, 2.522, 24.184], [7.23, 10.36, 23.085], [3.729, 3.668, 24.612], [8.374, 2.468, 13.294], [8.946, 0.047, 18.976], [4.042, 0.583, 17.465], [1.38, 1.013, 16.538], [9.46, 4.402, 15.186], [7.275, 9.306, 19.472], [2.939, 1.862, 16.988], [7.207, 3.983, 18.997], [1.724, 9.366, 14.977], [3.69, 2.634, 20.803], [7.767, 9.039, 15.254], [1.449, 6.109, 12.312], [1.034, 4.638, 15.227], [8.755, 10.059, 16.399], [7.193, 9.52, 17.475], [3.283, 8.544, 17.26], [8.804, 6.176, 14.507], [10.42, 3.98, 12.352], [8.919, 7.57, 13.233], [0.19, 0.13, 20.93], [5.795, 7.918, 18.572], [1.333, 0.58, 14.533], [9.162, 2.381, 15.064], [5.188, 3.2, 14.802], [0.648, 2.7, 14.709], [8.079, 5.044, 13.094], [7.081, 7.94, 20.809]]}, "structure_after_r2SCAN": {"cell_angstrom": [10.5, 10.5, 30.0], "elements": "Si O O O O Si Si O O O Si O Si O O Si Si O Si Si O O O O O O O Si O O Si O O O O O O O Si O Si Si O O Si O Si O O O O Si O O O O Si O O O Si O O Si O O Si O O Si Si Si O O O O Hf O O Hf Hf O O O O O Hf O O O O O Hf O O O Hf O O O O O O Hf O O Hf Hf Hf O O O O O Hf O O Hf Hf Hf O O Hf O O Hf O O O O Hf Hf O O Hf O Hf O Hf Hf O Hf Hf O O O O O O Nb Nb Zr O O O O Nb Nb O O Nb O O O O Nb Zr O O O O", "tags": "111110100100100011010101010011010011110010011010100100100001111001011011112111211211121112121122212211112122121221111112222221212122112222122222111111111111111111111111111", "positions_angstrom": [[8.804, 3.733, 12.36], [5.077, 8.056, 14.933], [2.217, 8.5, 11.612], [7.403, 9.439, 12.356], [5.253, 5.649, 15.374], [1.683, 9.349, 6.11], [9.181, 6.838, 9.772], [3.358, 4.165, 8.706], [4.925, 0.256, 5.867], [8.443, 8.026, 10.539], [9.61, 0.079, 6.294], [5.833, 0.377, 8.334], [4.744, 2.003, 11.058], [0.012, 7.313, 8.986], [5.95, 8.423, 5.538], [5.747, 9.278, 8.604], [7.531, 2.232, 10.056], [1.398, 4.787, 10.054], [7.364, 8.308, 6.382], [3.965, 2.962, 13.868], [2.105, 6.207, 7.953], [9.697, 5.87, 10.937], [8.967, 1.576, 6.116], [3.348, 1.621, 14.61], [4.511, 8.769, 7.659], [5.807, 9.13, 10.203], [7.072, 8.589, 7.965], [4.584, 9.181, 6.065], [7.622, 0.706, 10.581], [1.68, 0.435, 12.502], [1.116, 0.447, 8.415], [4.197, 2.901, 12.28], [8.209, 4.13, 6.806], [3.106, 8.949, 5.387], [2.765, 6.44, 15.34], [8.386, 1.301, 16.344], [5.961, 2.673, 10.196], [5.28, 0.621, 11.738], [8.014, 2.541, 7.038], [8.266, 6.064, 8.707], [4.22, 6.711, 14.622], [0.682, 6.831, 7.582], [0.907, 7.991, 6.503], [10.175, 9.453, 11.836], [6.521, 10.201, 11.235], [1.533, 2.036, 8.4], [8.786, 8.644, 12.01], [8.243, 2.182, 8.61], [3.369, 6.445, 10.394], [2.145, 10.183, 7.422], [6.48, 2.259, 6.63], [1.215, 9.79, 11.436], [10.131, 0.107, 7.852], [10.202, 5.732, 6.926], [2.907, 4.15, 14.18], [7.892, 6.78, 6.213], [8.597, 5.654, 7.157], [3.987, 2.076, 7.44], [8.492, 9.428, 5.975], [6.925, 3.938, 16.707], [0.558, 5.139, 11.367], [0.309, 6.472, 15.111], [8.324, 3.377, 10.871], [5.31, 1.259, 7.071], [0.48, 10.253, 5.416], [3.52, 1.85, 10.022], [3.064, 2.584, 8.638], [1.255, 10.337, 9.913], [3.922, 6.787, 12.998], [2.675, 5.5, 9.273], [2.795, 7.0, 11.852], [5.529, 4.116, 15.948], [5.641, 5.203, 18.742], [7.532, 2.493, 20.404], [2.21, 9.121, 22.578], [1.204, 4.19, 16.81], [6.51, 7.939, 16.271], [1.46, 7.465, 18.356], [9.208, 9.121, 22.577], [1.797, 7.93, 16.374], [2.128, 6.566, 20.199], [3.96, 8.795, 24.391], [3.857, 7.715, 20.011], [2.157, 10.143, 18.911], [5.687, 2.669, 18.785], [2.205, 1.148, 22.377], [0.391, 4.032, 18.908], [0.38, 5.22, 20.661], [4.015, 5.284, 20.748], [5.709, 3.869, 22.577], [10.582, 9.116, 16.877], [9.21, 3.873, 22.58], [5.657, 6.568, 20.182], [4.194, 3.633, 16.823], [3.958, 1.102, 24.331], [0.458, 6.354, 24.341], [3.96, 10.234, 22.86], [3.942, 0.001, 20.704], [7.459, 6.353, 24.336], [2.21, 3.873, 22.575], [0.444, 7.762, 20.609], [7.631, -0.014, 20.746], [2.554, 2.403, 18.496], [4.054, 9.313, 18.748], [0.462, 3.543, 24.39], [9.243, 5.24, 18.692], [5.708, 7.649, 23.967], [0.458, 10.236, 22.861], [5.701, 1.404, 20.327], [7.458, 3.543, 24.392], [0.588, 2.524, 20.274], [0.458, 8.797, 24.39], [9.206, 1.149, 22.38], [10.105, 0.366, 14.701], [4.04, 3.931, 19.121], [2.264, 4.983, 18.952], [5.83, 10.274, 19.134], [9.278, 1.439, 20.183], [9.165, 6.525, 20.274], [9.208, 7.649, 23.967], [9.21, 6.4, 22.383], [3.96, 6.353, 24.339], [5.708, 2.397, 23.966], [5.706, 1.148, 22.38], [0.458, 1.103, 24.333], [2.251, 1.22, 20.277], [7.457, 8.794, 24.391], [7.812, 6.489, 15.817], [5.706, 6.396, 22.383], [9.042, 7.983, 18.865], [9.209, 2.398, 23.966], [2.208, 7.65, 23.97], [9.263, 2.749, 18.546], [7.442, 5.25, 20.61], [0.459, 4.988, 22.868], [5.71, 9.119, 22.575], [3.96, 4.987, 22.865], [7.46, 1.102, 24.337], [0.345, 9.104, 19.092], [7.459, 4.985, 22.865], [2.208, 6.4, 22.386], [2.209, 2.398, 23.963], [7.46, 10.236, 22.863], [3.959, 3.544, 24.39], [8.467, 2.441, 13.269], [9.169, -0.051, 18.715], [4.298, 0.486, 17.272], [1.63, 0.961, 16.396], [9.668, 4.382, 15.052], [7.496, 9.195, 19.276], [3.222, 1.785, 16.802], [7.44, 3.877, 18.79], [1.926, 9.324, 14.804], [3.92, 2.528, 20.599], [8.01, 8.98, 15.142], [1.517, 6.065, 12.297], [1.233, 4.606, 15.092], [8.961, 10.019, 16.32], [7.343, 9.489, 17.304], [3.529, 8.445, 17.06], [8.986, 6.168, 14.458], [10.458, 3.95, 12.286], [9.041, 7.543, 13.159], [0.404, 0.019, 20.705], [6.008, 7.839, 18.394], [1.513, 0.55, 14.425], [9.345, 2.355, 14.992], [5.4, 3.21, 14.584], [0.846, 2.666, 14.588], [8.159, 5.039, 13.098], [7.309, 7.816, 20.608]]}, "run_times": ["melt and quench of 2 cells with the learned potential PET-MAD, 64 runs (171 atoms): 4,089 to 6,558 s each on 4 vCPUs (AMD EPYC).", "r²SCAN relaxation, 128 runs (171 atoms): 105 to 1,025 s each on 16 vCPUs (AMD EPYC, Intel Xeon).", "HSE06 single point, 4 runs (171 atoms): 503 to 756 s each on 16 vCPUs (AMD EPYC)."]}